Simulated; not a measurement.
{"formula": "Ag2Nb4O11", "space_group": "Cc", "property": "dielectric response", "method": {"name": "r²SCAN perturbation theory, at 0 K", "program": "dft", "known_error": "In our tests against measurements, in r²SCAN, electronic permittivities over 5, in transition metals' compounds, were typically 16% too high (12 crystals), and static ones over 40 were from 6 to 130% too high, the largest worst (8, mostly measured at room temperature)."}, "notes": ["The indices and the reflectance, at normal incidence, hold well below the gap and above the vibrations, and the polarisability is by Clausius and Mossotti's relation. A single permittivity is a mean over directions, and the single index and the reflectance follow from the mean electronic permittivity. The principal indices are listed lowest first, and the birefringence is their spread.", "Tensors have x along a and y in the plane of a and b, and a Born tensor is that of the atom at its site's listed position, with a row for each direction of the field. An element's sites are numbered in the structure's order.", "The listed frequencies are harmonic, at Γ and transverse, with each degenerate set given once. Stability away from Γ wasn't calculated.", "The static permittivity is for a cell that keeps its shape, so it leaves out any part from a piezoelectric strain.", "The remaining notes are on the crystal's structure and ground state.", "r²SCAN puts Cu's and Ag's filled d levels too high, so such a compound's gap is typically 0.8 to 1.5 eV too narrow, and can close."], "structure": {"cell": {"a": 11.048, "b": 6.106, "c": 12.822, "beta": 105.65}, "sites": [["Ag", "4a", 0, 0.2367, 0], ["Ag", "4a", 0.1588, 0.261, 0.4807], ["Nb", "4a", 0.0746, 0.3765, 0.7466], ["Nb", "4a", 0.2464, 0.0732, 0.2343], ["Nb", "4a", 0.3349, 0.2384, 0.9938], ["Nb", "4a", 0.3915, 0.4244, 0.7357], ["O", "4a", -0.0094, 0.3656, 0.5728], ["O", "4a", 0.0692, 0.019, 0.7362], ["O", "4a", 0.1474, 0.3645, 0.8943], ["O", "4a", 0.1831, 0.3617, 0.231], ["O", "4a", 0.2315, 0.087, 0.0744], ["O", "4a", 0.2259, 0.2558, 0.7044], ["O", "4a", 0.3022, 0.0071, 0.3871], ["O", "4a", 0.3385, 0.4896, 0.5774], ["O", "4a", 0.4087, 0.2452, 0.2587], ["O", "4a", 0.3999, 0.4142, 0.8885], ["O", "4a", 0.4534, 0.1353, 0.7358]], "relaxed_in": "r²SCAN", "starting_structure": "a measured one from the Crystallography Open Database"}, "values": {"static_permittivity": 145, "electronic_permittivity": 6.09, "ionic_permittivity": 139, "refractive_index": 2.47, "principal_refractive_indices": [2.396, 2.481, 2.523], "birefringence": 0.126, "reflectance_below_the_gap": 0.179, "electronic_polarisability_Å3_per_formula_unit": 31.3, "static_permittivity_tensor": [[52.4, 0, -52.3], [0, 189, 0], [-52.3, 0, 193]], "electronic_permittivity_tensor": [[5.78, 0, -0.14], [0, 6.16, 0], [-0.14, 0, 6.33]], "born_charges_e": [{"site": "Ag1", "mean": 1.51, "tensor": [[1.53, -0.04, -0.01], [0.13, 1.5, -0.03], [-0.05, -0.01, 1.5]]}, {"site": "Ag2", "mean": 1.51, "tensor": [[1.49, -0.05, -0.02], [-0.04, 1.51, 0.03], [0.03, -0.09, 1.54]]}, {"site": "Nb1", "mean": 7.04, "tensor": [[7.35, 0.11, 1.0], [0.14, 7.14, -0.02], [0.49, -0.16, 6.63]]}, {"site": "Nb2", "mean": 7.58, "tensor": [[6.85, 0.56, -0.63], [0.29, 8.08, -1.53], [-0.1, -0.69, 7.8]]}, {"site": "Nb3", "mean": 7.73, "tensor": [[6.63, 0.65, -0.48], [0.16, 7.2, 0.14], [-0.76, 0.45, 9.36]]}, {"site": "Nb4", "mean": 7.58, "tensor": [[6.81, 0.52, -0.84], [0.38, 8.07, -1.49], [-0.54, -0.47, 7.85]]}, {"site": "O1", "mean": -2.85, "tensor": [[-2.95, -0.67, -1.32], [-0.75, -1.7, -0.64], [-1.4, -0.47, -3.88]]}, {"site": "O2", "mean": -2.93, "tensor": [[-4.8, -0.03, 0.08], [-0.03, -2.8, -0.07], [-0.19, -0.1, -1.2]]}, {"site": "O3", "mean": -2.65, "tensor": [[-2.14, 0.3, -0.97], [0.27, -1.52, 0.46], [-0.96, 0.37, -4.29]]}, {"site": "O4", "mean": -3.02, "tensor": [[-2.69, 1.76, 0.1], [1.57, -5.24, 0.01], [0.12, -0.17, -1.14]]}, {"site": "O5", "mean": -3.15, "tensor": [[-2.77, -1.0, 1.5], [-0.93, -1.95, 0.78], [1.58, 0.8, -4.72]]}, {"site": "O6", "mean": -2.95, "tensor": [[-3.85, -0.28, 0.13], [0.06, -3.5, -0.13], [0.15, -0.03, -1.49]]}, {"site": "O7", "mean": -3.15, "tensor": [[-1.31, 0.03, -0.08], [0, -2.81, 1.91], [-0.15, 2.08, -5.31]]}, {"site": "O8", "mean": -3.19, "tensor": [[-1.42, -0.33, 0.22], [-0.32, -3.24, 1.7], [0.23, 1.88, -4.91]]}, {"site": "O9", "mean": -2.97, "tensor": [[-3.96, -0.34, -0.12], [0.02, -3.59, 0.03], [-0.08, 0.08, -1.36]]}, {"site": "O10", "mean": -3.13, "tensor": [[-2.1, -0.85, 1.59], [-0.88, -2.06, 1.12], [1.65, 1.01, -5.24]]}, {"site": "O11", "mean": -2.96, "tensor": [[-2.66, 1.64, -0.16], [1.47, -5.08, 0.19], [-0.01, 0.03, -1.12]]}], "infrared_active_frequencies_cm-1": [30, 44, 45, 53, 55, 55, 58, 59, 64, 66, 68, 71, 75, 78, 82, 84, 134, 135, 144, 149, 152, 162, 164, 170, 170, 171, 178, 184, 184, 186, 191, 193, 196, 202, 206, 216, 231, 235, 243, 250, 263, 265, 270, 278, 279, 285, 293, 293, 304, 305, 306, 312, 324, 330, 331, 337, 338, 342, 348, 349, 360, 361, 372, 377, 384, 396, 405, 407, 428, 434, 438, 453, 473, 477, 478, 483, 492, 492, 508, 511, 566, 568, 589, 596, 604, 605, 626, 631, 648, 651, 653, 672, 786, 850, 850, 852, 853, 858, 866], "permittivity_that_each_adds": [40.9, 5.76, 6.74, 0.77, 9.71, 1.34, 0.21, 9.37, 0.97, 0.2, 0.66, 2.13, 0.01, 10.8, 0.25, 16.0, 9.16, 0.16, 0.09, 0.19, 0.22, 1.74, 0.59, 3.05, 0.81, 0.77, 0.29, 0.77, 0.5, 0.55, 0.03, 0.39, 0.13, 0.84, 0.17, 0.0, 0.66, 0.51, 0.09, 0.0, 0.02, 0.18, 0.12, 0.99, 0.07, 0.4, 0.61, 0.0, 0.64, 0.5, 0.03, 1.12, 0.32, 0.08, 0.14, 0.16, 0.14, 0.14, 0.19, 0.29, 0.25, 0.02, 0.15, 0.07, 0.06, 0.04, 0.76, 0.32, 0.01, 1.01, 0.01, 0.07, 0.24, 0.14, 0.01, 0.0, 0.2, 0.04, 0.48, 0.03, 0.02, 0.12, 0.06, 0.24, 0.0, 0.3, 0.08, 0.0, 0.05, 0.01, 0.02, 0.0, 0.0, 0.01, 0.01, 0.0, 0.03, 0.0, 0.01], "other_optical_frequencies_cm-1": [], "highest_polar_longitudinal_frequency_cm-1": 884}, "ground_state": {"method": "r²SCAN", "program": "dft", "energy_above_hull_meV_per_atom": 4, "magnetic_order": "none"}, "notes_on_the_results": {"notes": ["Of the 139 that the ions add to the mean permittivity, 40.9 comes from the vibration at 30 cm⁻¹ (kinetic energy 59% Nb and 33% Ag) and 16.0 from that at 84 cm⁻¹ (63% Ag, 19% Nb and 18% O). The polar vibrations' mean frequency, weighted by what each adds and taken over inverse squares, is 47 cm⁻¹.", "The lowest optical vibration's kinetic energy is 59% Nb and 33% Ag, and the highest one's 93% O."]}, "run_times": {"this_property": ["r²SCAN DFPT Γ-point phonons, permittivity and Born charges with their ground state (34 atoms, 48 k-points, further k-points of its own for the field's response): 8.4 min on 16 vCPUs (Intel Xeon Platinum 8259CL).", "r²SCAN DFPT Γ-point phonons with their ground state (34 atoms, 144 k-points): 15 s on one H100 GPU.", "Together these used 2.2 vCPU-hours and 15 s of an H100."]}}